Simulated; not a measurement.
{"step": "IrO(acac)* → Ir(acac)* + O*", "abbreviations": {"acac": "acetylacetonate, C5H7O2"}, "face": "Ir(100)", "about": "Part of a network of reactions for the thermal atomic layer deposition of Ir on itself. The slab was cut from the crystal at rev-vdW-DF2's lattice (a = 3.859 Å), and is 7.7 Å thick, with its lowest 60% of atoms held. In rev-vdW-DF2 its surface energy is 22% above that of the lowest face that was tried, (111). In rev-vdW-DF2's tests of this slab with Cl, CO and an adatom, a finer k-mesh than the energies' moved an energy of adsorption by up to 0.009 eV (0.5%), a wider cell (where the site was the same) by 0.02 eV (0.9%), and more held layers by 0.06 eV (3.3%), where the percentages are of those energies' mean size. This face is as it was cut. A real clean Ir(100) takes on a denser, nearly hexagonal top layer, which many adsorbates undo, and which wasn't calculated.", "method": "Plane-wave PAW DFT in our DFT code. rev-vdW-DF2 made the structures and vibrations, from starts that learned potentials proposed, and r²SCAN+rVV10, optB88-vdW and RPBE are single points on those structures. optB88-vdW is close kin to rev-vdW-DF2, so their agreement shows little, and RPBE has no dispersion, so it binds large fragments too weakly. A star marks what is adsorbed. Each fragment is alone in its cell on a clean face, where a film that grows is crowded and rough. Energies are electronic, with no zero-point energy unless they say so. The slab is Ir80, with its lowest 48 atoms held, in a cell of 1.19 nm² by 25 Å, with a dipole correction. Its k-mesh is 2×2 shifted for structures and 3×3 shifted for energies, which are extrapolated from a Gaussian smearing of 0.2 eV. Each energy had a search for lower electronic states. rev-vdW-DF2's also tested for a magnet, and the other methods have spin only where it found one. Wavenumbers are with the slab held still, so by the reduced mass the stretch of a bond to one of its atoms is too low, by up to about half where that atom is much the lighter. Reactants and products are each at their lowest found, and apart, from runs that aren't among those timed here. Atoms count as bonded within 1.22 times the sum of their covalent radii plus 0.1 Å, and hollows of different stacking aren't told apart.", "search": "The learned potential PET-MAD began 18 scans and 40 guesses with the bonds half made, and refined the lowest, which it also tried at 24 other places. Another learned potential climbed from 32 copies of the lowest tops. DFT tried 3 of the lowest paths, and a lower one may exist. Moves between sites and conformers are taken to be faster than the step. One calculator jumped between all these structures, which is the likely cause of any warning on its trajectory's energy.", "known_errors": ["Against 15 barriers of small molecules on Ru, Rh, Ir and NiAl, derived from measurements (three are those of functionals that match molecular beams, one of them RPBE), the mean absolute error was 0.41 eV (46% of the mean size) in rev-vdW-DF2, 0.50 (55%) in r²SCAN+rVV10, 0.35 (39%) in optB88-vdW and 0.16 (18%) in RPBE. On average rev-vdW-DF2 put the 7 from the gas 0.56 eV (77%) too low, the 5 splittings on the surface 0.29 eV (31%) too low and the 3 recombinations 0.28 eV (22%) too high. In rev-vdW-DF2, 29 differences between them of over 0.2 eV (0.87 on average) were 58% off, and 86% had the right sign. So rev-vdW-DF2 missed our pass mark (0.2 eV and 25%, with differences under 50% off and 85% right in sign). RPBE met it. Trends between faces are barely tested. No measured case had a halogen, a precursor or a large ligand, or was on Mo or a silicide.", "In all 26 whole reactions that were checked against tabulated enthalpies (of metal halides, carbonyls and RuO₄), all four methods put the way from the gaseous precursor to the film too far uphill, by a mean 1.6 to 1.9 eV a molecule (47% to 57% of the mean size). Their spread doesn't show this error, and how it's shared among the steps is unknown.", "A random 162 steps were searched again on PET-MAD alone, about three times as hard and from another seed. In rev-vdW-DF2 its top was over 0.1 eV lower (about 14% of a typical barrier) in 24, and that much higher in 11. Only 10 of the lower ones were converged saddles that lead to the products, and those were at most 0.5 eV lower.", "As a test of the program alone, VASP made r²SCAN+rVV10 single points on the same structures for 1099 steps of smaller fragments without spin. Its barriers differed from our DFT code's by a mean 0.004 eV (0.6% of their mean size), and by at most 0.03."], "outcome": "The top is a saddle that was converged on DFT's forces, with a negative curvature along its mode. DFT relaxations from its two sides gave the structures before and after it. Those could stop at 0.05 eV/Å, so either may be a shelf and no true minimum.", "top_above_the_reactants_eV": {"rev-vdW-DF2": 0.74, "r²SCAN+rVV10": 0.76, "optB88-vdW": 0.68, "RPBE": 0.73, "range": "0.08 eV, 11% of their mean size (0.08 eV without RPBE)"}, "reaction_energy_eV": {"rev-vdW-DF2": -0.23, "r²SCAN+rVV10": -0.27, "optB88-vdW": -0.25, "RPBE": -0.25, "range": "0.04 eV, 16% of their mean size (0.04 eV without RPBE)", "signs": "agree"}, "rates": {"about": "By transition-state theory, at kT/h over the highest in free energy of the top and the two sides, with no tunnelling, diffusion or count of equivalent paths. Where two fragments meet, a constant is per site, and is to be multiplied by both coverages. The adsorbate's atoms vibrate harmonically on a rigid slab, with imaginary modes and those under 50 cm⁻¹ raised to that, which understates the entropy of what is loosely bound.", "°C": [200, 300, 400], "forward": {"rev-vdW-DF2_zero_point_change_to_the_top_eV": -0.03, "rev-vdW-DF2_prefactor_over_the_top_at_300_°C_per_s": "1.3e+13", "log10_rate_constant_per_s": {"rev-vdW-DF2": [5.5, 6.8, 7.8], "r²SCAN+rVV10": [5.3, 6.7, 7.7], "optB88-vdW": [6.1, 7.4, 8.3], "RPBE": [5.5, 6.9, 7.9], "range": [0.8, 0.7, 0.6], "range_without_RPBE": [0.8, 0.7, 0.6]}}, "backward": {"rev-vdW-DF2_zero_point_change_to_the_top_eV": -0.01, "rev-vdW-DF2_prefactor_over_the_top_at_300_°C_per_s": "7.5e+12", "log10_rate_constant_per_s": {"rev-vdW-DF2": [2.6, 4.4, 5.7], "r²SCAN+rVV10": [2.0, 3.9, 5.3], "optB88-vdW": [3.0, 4.7, 6.0], "RPBE": [2.5, 4.3, 5.6], "range": [1.0, 0.8, 0.7], "range_without_RPBE": [1.0, 0.8, 0.7]}}}, "in_rev-vdW-DF2": {"apart": {"IrO(acac)*": "Ir to 4 Ir; C to 1 Ir (×3); O to 1 Ir (×3)", "Ir(acac)*": "Ir to 4 Ir; C to 1 Ir (×3); O to 1 Ir", "O*": "O to 2 Ir"}, "along_the_path": {"before": {"eV_against_the_top_on_the_structures_mesh": -0.51, "parting_Ir1–O16_Å": 1.96, "bonded": "Ir to 4 Ir; C to 1 Ir (×2); O to 2 Ir (×2)"}, "top": {"eV_against_the_top_on_the_structures_mesh": 0.0, "parting_Ir1–O16_Å": 2.63, "bonded": "Ir to 4 Ir; C to 1 Ir (×2); O to 2 Ir (×2)"}, "after": {"eV_against_the_top_on_the_structures_mesh": -0.54, "parting_Ir1–O16_Å": 3.36, "bonded": "Ir to 4 Ir; C to 1 Ir (×2); O to 2 Ir (×2)"}}, "at_the_top": {"bonds_to_the_slab_Å": {"Ir1–Ir(s)": [2.5, 2.52, 2.63, 2.63], "C8–Ir(s)": [2.17], "C10–Ir(s)": [2.23], "O15–Ir(s)": [2.05, 2.27], "O16–Ir(s)": [2.04, 2.07]}, "own_bonds_Å": {"C2–C6": 1.5, "Ir1–O7": 2.05, "C6–O7": 1.28, "C6–C8": 1.47, "C8–C10": 1.5, "C10–C11": 1.52, "C10–O15": 1.42}, "bader_charge_e": -1.16, "bader_charges_e": {"Ir1": 0.3, "C2": 0.01, "C6": 0.77, "O7": -1.09, "C8": -0.11, "C10": 0.39, "C11": 0.03, "O15": -0.92, "O16": -0.77}, "work_function_eV": {"clean": 5.81, "with_it": 4.81}, "d_band_centre_of_the_bonded_atoms_when_clean_eV": -2.02, "largest_move_of_a_slab_atom_Å": 0.18, "wavenumbers_cm-1": "153i 87 98 109 125 130 140 154 156 201 216 242 266 275 289 356 429 456 459 506 528 599 650 789 827 917 933 970 996 1003 1046 1139 1160 1312 1335 1340 1381 1413 1417 1420 1422 2909 2927 2996 2999 3002 3031 3046", "structure_Å": "Ir1 0.00 0.00 1.74; C2 -0.40 -3.76 3.40; H3 -0.36 -4.78 3.01; H4 -0.20 -3.78 4.48; H5 -1.40 -3.33 3.25; C6 0.64 -2.87 2.76; O7 0.46 -1.61 2.92; C8 1.79 -3.54 2.13; H9 1.90 -4.55 2.53; C10 3.13 -2.89 1.92; C11 4.12 -3.05 3.07; H12 3.69 -2.58 3.98; H13 5.07 -2.56 2.83; H14 4.30 -4.11 3.27; O15 2.95 -1.52 1.62; O16 0.05 2.59 1.30; Ir(s) -1.44 -1.17 0.04; Ir(s) -1.39 1.60 0.18; Ir(s) 1.40 -1.15 0.01; Ir(s) 1.38 1.58 0.14; Ir(s) 1.30 -3.87 0.05; Ir(s) 4.02 -3.82 0.10; Ir(s) 4.20 -1.11 0.03"}}, "run_times": ["a search for a fragment's poses with the learned potential PET-MAD (96 atoms): 1,104 s on 16 vCPUs (AMD EPYC).", "a search for a step's saddles with the learned potential PET-MAD (96 atoms): 1,396 s on 16 vCPUs (Intel Xeon).", "rev-vdW-DF2 search for a saddle and its ends in our DFT code, with the learned potential PET-MAD choosing the steps, 2 runs (96 atoms): 875 to 1,367 s each on 16 vCPUs (AMD EPYC).", "rev-vdW-DF2 relaxation of a slab in our DFT code (80 atoms): 58 s on 16 vCPUs (Intel Xeon).", "rev-vdW-DF2 single point on a slab in our DFT code, with a search for lower electronic states, 3 runs (80 to 96 atoms): 29 to 641 s each on 16 vCPUs (AMD EPYC).", "r²SCAN+rVV10 single point on a slab in our DFT code, with a search for lower electronic states, 2 runs (80 to 96 atoms): 193 to 236 s each on 16 vCPUs (AMD EPYC).", "optB88-vdW single point on a slab in our DFT code, with a search for lower electronic states, 2 runs (80 to 96 atoms): 49 to 115 s each on 16 vCPUs (AMD EPYC, Intel Xeon).", "RPBE single point on a slab in our DFT code, with a search for lower electronic states, 2 runs (80 to 96 atoms): 56 to 62 s each on 16 vCPUs (AMD EPYC).", "searches for saddles and their ends with a learned potential, and not DFT (96 atoms): 28 s on one shared H100.", "rev-vdW-DF2 force constants of an adsorbate by finite differences in our DFT code, 3 runs (96 atoms): 703 to 830 s each on 16 vCPUs (AMD EPYC)."]}